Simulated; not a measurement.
{"formula": "NiGeF6", "space_group": "R-3", "property": "lattice thermal conductivity", "of": {"temperature_K": 300}, "method": {"name": "the phonons' Boltzmann equation with three-phonon, four-phonon and isotope scattering but none by spins, and wave-like tunnelling between branches, on forces from r²SCAN+U", "program": "The DFT code, phono3py 4.13 and FourPhonon 1.3, with our own scripts for the force constants", "known_error": "In our test of r²SCAN near 300 K on 44 crystals that are bonded in three dimensions, it lay typically 13% above single crystals' measured values and 50% above polycrystals', and one in ten was off by a factor of 2. None of those was a metal or a magnet, or held hydrogen."}, "notes": ["The crystal is taken as perfectly ordered, and any mixing of its elements on one kind of site, as in a solid solution, would usually lower the conductivity, and greatly if their masses differ widely.", "The conductivity is a mean over directions, for the perfect lattice as it is at 0 K, whether or not that survives to this temperature.", "The force constants were fitted to the forces in 84 randomly displaced supercells, with Born charges found by perturbation theory with PBEsol+U, on the crystal as relaxed in that, with a U of 6.2 eV on Ni.", "The forces are those of the antiferromagnetic state that was calculated, at 0 K. Heat that the spins carry is left out, and so is their scattering of phonons. That scattering would lower the lattice's part, above all where the spins are disordered. In our test at 300 K, MnF₂, MnO and MnTe, and NiO and Fe₂O₃ with a U, came out at 0.7 to 1.4 times their measured conductivities, but Cr₂O₃ at 3.4 times.", "The strongest bonds set the cubic forces' share, which says little of a loosely held atom.", "The carriers' medians are weighted by the heat that each mode carries, and that of the free path needn't be the product of the other two. These medians follow whichever modes still carry the heat, so more scattering can raise them.", "Branches are counted from the lowest at each wavevector.", "The phonons' mesh has 1,089 wavevectors, and a listed mode's share of the heat is that of all its equivalent wavevectors together. The modes nearest Γ also stand for the longer waves that the mesh misses, so their shares, and those of the lowest frequencies, depend on the mesh.", "Tunnelling between branches is in the conductivity, and is left out of the shares of the heat and of the medians.", "The heat capacity and the diffusivity too are the vibrations' alone.", "Wavevectors q are in the reciprocal axes of the conventional cell.", "The remaining notes are on the crystal's structure and ground state.", "In our tests on five chlorides and bromides, the gap in r²SCAN with a U was up to 1.5 eV too narrow. We have tested no fluoride, whose gap may be several eV too narrow.", "r²SCAN+U can choose the wrong magnetic order, or give one to a crystal that really has none."], "values": {"conductivity_W_per_m_K": 9.0, "conductivity_by_axis_W_per_m_K": {"a": 8.0, "b": 8.0, "c": 11}, "isotopically_pure_conductivity_W_per_m_K": 9.0, "conductivity_in_100_nm_grains_W_per_m_K": 6.4, "conductivity_by_axis_within_one_100_nm_grain_W_per_m_K": {"a": 5.8, "b": 5.8, "c": 7.7}, "frequency_below_which_heat_is_carried_in_100_nm_grains_cm-1": {"50%": 80, "90%": 192}, "percent_of_heat_by_the_lowest_three_branches_in_100_nm_grains": 84, "lattice_thermal_diffusivity_mm2_per_s": 3.1, "isochoric_heat_capacity_MJ_per_m3_K": 2.87, "heat_carriers": {"median_free_path_nm": 29, "median_speed_km_per_s": 3.3, "median_lifetime_ps": 9.4, "percent_of_heat_capacity_that_carries_half_the_heat": 1.9}, "frequency_below_which_heat_is_carried_cm-1": {"50%": 70, "90%": 154}, "percent_of_heat_by_frequency_cm-1": {"0 to 25": 9, "25 to 50": 24, "50 to 75": 22, "75 to 100": 23, "100 to 125": 10, "125 to 150": 2, "150 to 175": 2, "175 to 200": 2, "200 to 225": 1, "225 to 250": 1, "over 250": 4}, "percent_of_heat_by_branch": {"1": 41, "2": 32, "3": 16, "4": 1, "5": 1, "6": 2, "7 to 24": 7}, "modes_that_carry_the_most_heat": [{"branch": 1, "at": "q = (1/11, 0, 0)", "equivalent_wavevectors": 6, "frequency_cm-1": 20, "speed_km_per_s": 4.1, "lifetime_ps": 69, "percent_of_heat": 5.4}, {"branch": 2, "at": "q = (1/11, 0, 0)", "equivalent_wavevectors": 6, "frequency_cm-1": 24, "speed_km_per_s": 4.8, "lifetime_ps": 34, "percent_of_heat": 3.7}, {"branch": 3, "at": "q = (1/11, 0, 0)", "equivalent_wavevectors": 6, "frequency_cm-1": 33, "speed_km_per_s": 5.5, "lifetime_ps": 18, "percent_of_heat": 2.6}, {"branch": 2, "at": "q = (0, 1/11, 1/3)", "equivalent_wavevectors": 6, "frequency_cm-1": 32, "speed_km_per_s": 3.9, "lifetime_ps": 31, "percent_of_heat": 2.3}, {"branch": 1, "at": "q = (0, 1/11, 1/3)", "equivalent_wavevectors": 6, "frequency_cm-1": 27, "speed_km_per_s": 2.8, "lifetime_ps": 44, "percent_of_heat": 1.7}, {"branch": 1, "at": "q = (1/11, 0, 1/3)", "equivalent_wavevectors": 6, "frequency_cm-1": 25, "speed_km_per_s": 2.3, "lifetime_ps": 54, "percent_of_heat": 1.4}, {"branch": 2, "at": "q = (1/11, 1/11, 1/3)", "equivalent_wavevectors": 6, "frequency_cm-1": 41, "speed_km_per_s": 3.8, "lifetime_ps": 24, "percent_of_heat": 1.3}, {"branch": 1, "at": "q = (2/11, 0, 0)", "equivalent_wavevectors": 6, "frequency_cm-1": 40, "speed_km_per_s": 4.0, "lifetime_ps": 22, "percent_of_heat": 1.2}], "heat_capacity_weighted_anharmonic_linewidth_percent_of_frequency": 2.0, "cubic_forces_at_classical_thermal_displacements_percent_of_harmonic": 16, "four_phonon_percent_of_heat_carrying_phonons_scattering": 10, "tunnelling_percent_of_conductivity": 3}, "structure": {"cell": {"a": 4.914, "c": 13.203}, "sites": [["Ni", "3a", 0, 0, 0], ["Ge", "3b", 0, 0, 0.5], ["F", "18f", 0.0212, 0.382, 0.2454]], "relaxed_in": "r²SCAN+U (U = 2.4 eV on Ni)", "starting_structure": "a calculated one, made by putting other elements into a structure from the Materials Project or the Crystallography Open Database and relaxing it with the learned potential PET-OMat"}, "ground_state": {"method": "r²SCAN+U", "program": "dft", "energy_above_hull_meV_per_atom": 0, "magnetic_order": "antiferromagnetic"}, "notes_on_the_results": {"notes": ["The conductivity would be 11% higher without four-phonon scattering, and unchanged in the relaxation-time approximation.", "Our own correction for the longest sound waves, which phono3py's mesh samples poorly, gives 9% of the conductivity.", "The grains' walls are taken to scatter every phonon. The conductivity in grains includes 0.30 W/(m K) of tunnelling, which was calculated again with the walls' scattering added to the modes' widths. The values by axis within one grain include tunnelling.", "Tunnelling isn't calculated again for the mean values without four-phonon scattering and with one isotope of each element, but is held at 0.30 W/(m K).", "By the fitted force constants, the lowest optical mode at Γ is 142 cm⁻¹, with 100% of its kinetic energy on F; and the lowest mode of the waves that double the cell, at q = (0, 1/2, 1), is 83 cm⁻¹, with 39% of its kinetic energy on F, 33% on Ge and 28% on Ni. A mode can be low because its atoms are heavy, so these shares needn't show which atom is held most loosely.", "A separate calculation of its harmonic spectrum, by frozen waves, found no imaginary mode at its own wavevectors."]}, "run_times": {"this_property": ["Drawing of randomly displaced supercells: 2 s on 4 vCPUs (AMD EPYC).", "r²SCAN+U single point, 88 runs (spin-polarised): from 11 s (48 atoms, 6 k-points) to 39 s (80 atoms, 2×2×2 k-mesh) on 16 vCPUs (AMD EPYC), summing to 31 min.", "PBEsol+U single point (16 atoms, 50 k-points, spin-polarised): 8 s on 4 vCPUs (AMD EPYC).", "PBEsol+U single point (16 atoms, 242 k-points, spin-polarised): 9 s on 16 vCPUs (AMD EPYC).", "PBEsol+U relaxation (16 atoms, 50 k-points, spin-polarised, 7 steps): 14 s on 4 vCPUs (AMD EPYC).", "PBEsol+U single point with band energies, 2 runs (16 atoms, 242 k-points, spin-polarised): 9 s (bands at 50 k-points) and 13 s (bands at 79 k-points) on 16 vCPUs (AMD EPYC).", "PBEsol+U DFPT permittivity and Born charges with their ground state (16 atoms, 50 k-points, further k-points of its own for the field's response, spin-polarised): 18 s on 16 vCPUs (AMD EPYC).", "phono3py and FourPhonon, phonon Boltzmann transport with three-phonon scattering and randomly sampled four-phonon processes, after a fit of force constants to given forces (8 atoms, 1,089 three-phonon q-points): 4.1 min on 16 vCPUs (Intel Xeon).", "Together these used 9.7 vCPU-hours."]}}